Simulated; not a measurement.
{"property": "hyperfine couplings of a paramagnetic defect, as ESR and ENDOR would see them", "host": "SiGe, ordered as zinc blende (the real alloy is random)", "formula": "SiGe", "defect": "Ag on a site of Si", "symbol": "Ag_Si", "charge": -2, "spin_S": "1/2", "method": "Every coupling is calculated by DFT, and not measured, in the plane-wave PAW program VASP 6.6.1 (a patched build), with the tensors as in Szász, Hornos, Marsman and Gali (Phys. Rev. B 88, 075202). Each is under its method's name: the screened hybrid HSE06; DD-PBE0, an unscreened hybrid with a share of 1/ε∞ = 0.081 of exact exchange (with ε∞ from HSE06 in our DFT code); the meta-GGA r²SCAN; or the GGA PBEsol. With less exact exchange a trapped carrier tends to spread further. The cell has 216 sites, on r²SCAN's lattice from our DFT code, with the Γ point alone, a cutoff of 400 eV and the PAW files Ag_sv_GW, Ge_GW and Si_GW. The starting structure and the spin came from an earlier search over sites, shapes and spins, in r²SCAN and HSE06 in our DFT code. That state was first relaxed more tightly in HSE06 in that program. HSE06 relaxed it at that spin, aiming at forces under 0.05 eV/Å. Each method was then made self-consistent at that one structure and spin, from HSE06's orbitals. To show the one k-point's error, which is probably smaller in the hybrids, PBEsol was also run on a 2×2×2 Monkhorst–Pack mesh. The contact term includes VASP's perturbative term for the core's polarisation at Ag, which VASP finds with a GGA's potential in every method. It leaves out the frozen core's polarisation at Ge and Si. No quadrupole coupling is given for Ge, as the field gradient there depends too much on the PAW file or on spin–orbit coupling. The calculation is scalar-relativistic, with no spin–orbit coupling, and so has no g shift and no orbital term. It has no vibrations either. Nuclear spins, moments and abundances are from EasySpin's table, after Stone (IAEA INDC(NDS)-0658 and 0650).", "lab_check": "For transition-metal guests' own nuclei, the method missed its check against 28 measured couplings: HSE06's median error in a coupling's size was 39%, with 8 within 30%. DD-PBE0's was 39%, r²SCAN's 51% and PBEsol's 48%. Even the 16 d³ and d⁵ ions of V to Fe, which have little orbital moment, were all too small in size in HSE06, by 30 to 57%. The 5 d⁷ and d⁸ ions of Co, Ni and Cu, whose orbital term is left out, were all too large, by 15 to 216%. For nuclei other than transition-metal guests' own, the method passed its check against 73 measured couplings of 45 centres: HSE06's median error in a coupling's size was 7%, with 65 within 30%. DD-PBE0's was 7%, r²SCAN's 10% and PBEsol's 19%. HSE06's median error in 16 measured quadrupole couplings' sizes was 8%, and 58 of 71 centres had the point group of their source's model. Signs weren't checked, and many of the measured values were read from abstracts or from others' tables. Another 8 measured centres have no finished calculation.", "known_error": "In tests in HSE06 on a few centres, the largest coupling of the atom with the most spin changed by up to 7% in a cell twice as large (5 centres, in SiC, AlN, Si₃N₄ and HfO₂), by up to 3% with a higher cutoff and finer grids (9 centres), and by under 1% when relaxed further (10). In the first two of those tests, weaker couplings changed by up to 11% and 6%. All of those were at the Γ point. For five more centres in smaller cells of InGaZnO₄, In₂O₃ and ZnO, three of them at a mean-value point, the higher cutoff and finer grids changed none by over 4%. In narrower gaps the spin reaches further, and the errors are larger: for Se⁺ in Si, in PBEsol, 512 sites on a mesh changed the nearest Si's coupling by about 20%, and a weaker one by over a factor of two. Each PAW file was tested on a few small radicals or free ions, against all-electron X2C in PySCF in the same functional, with the coupling's operator by our own code. Each isotope below has VASP's error in a for the worst test with s-like spin, and for the worst with pure p or d spin, whose a comes from polarisation alone, where there was such a test. Those errors are percentages of the all-electron HSE06 value, and a positive one lies on the side away from zero. With p or d spin, much of r²SCAN's and PBEsol's difference from HSE06 in a is this error in the core's treatment, so b and the atoms' spins compare the functionals more fairly. The field gradients weren't tested in that way. Quadrupole couplings of B, Zn, Ga, Ge and In may be somewhat off. Searching 47 defects again, with three times the random moves, found a state that was over 0.1 eV lower at 5 of their 154 stable charges (3%), all in oxides.", "definitions": "Couplings are for H = S·A·I, with the state's whole spin S, and include the sign of the isotope's magnetic moment. The isotropic part a is the contact term. The axial part b is half of the dipolar principal value of largest size, so an axial tensor has a + 2b along its axis and a − b across it. At g = 2, 28.0 MHz splits a line by 1 mT. Vzz is the electric field gradient's principal value of largest size, and η is |Vxx − Vyy|/|Vzz|. In the methods other than HSE06, b and Vzz are from the principal values whose axes lie nearest to HSE06's. An atom's spin is the net spin, in electrons, of all the space that is nearer to it than to any other atom, so a vacancy's is shared among its neighbours. The parts by angular momentum are those within its PAW sphere, which misses much of a diffuse orbital and can take in some of a neighbour's. Places are in Å from the defect's middle. They and the axes are in the Cartesian frame of the primitive cell below. A small v is a vacancy.", "notes": ["In PBEsol a level is partly filled, or a filled one lies above an empty one, so there the state isn't a gapped ground state at this spin.", "Spin lies in the d shell of Ag. Except in high-spin d⁵ and octahedral d³, the missing orbital term can change its couplings by up to a factor of three, or even their sign."], "structure_in_HSE06": {"in_words": "One Ag lies on a 4-fold site of Si, with 4 Ge at 2.45 to 2.46 Å.", "atoms_as_element_x_y_z_spin": ["Ag 0.00 0.00 0.00 0.16", "Ge 1.45 -1.35 1.46 0.10", "Ge 1.44 1.36 -1.45 0.10", "Ge -1.46 -1.34 -1.45 0.10", "Ge -1.46 1.35 1.45 0.10"]}, "spin_on_all_atoms_by_element": {"HSE06": {"Ag": 0.16, "Ge": 0.57, "Si": 0.27}, "DD-PBE0": {"Ag": 0.15, "Ge": 0.55, "Si": 0.3}, "r²SCAN": {"Ag": 0.15, "Ge": 0.57, "Si": 0.28}, "PBEsol": {"Ag": 0.11, "Ge": 0.49, "Si": 0.4}, "PBEsol on the mesh": {"Ag": 0.14, "Ge": 0.54, "Si": 0.32}}, "isotopes": {"¹⁰⁷Ag": {"I": "1/2", "γ/2π_MHz/T": -1.731, "natural_abundance_percent": 51.839, "tests_on_radicals": {"with pure d spin": {"all_electron_a_in_HSE06_MHz": 108, "VASP's_error_percent": {"HSE06": 2}}, "with s-like spin": {"all_electron_a_in_HSE06_MHz": -1759, "VASP's_error_percent": {"HSE06": 1, "r²SCAN": 1, "PBEsol": 0}}, "VASP's_error_in_b_in_HSE06_percent": 1}}, "⁷³Ge": {"I": "9/2", "γ/2π_MHz/T": -1.49, "Q_barn": -0.19, "natural_abundance_percent": 7.73, "tests_on_radicals": {"with s-like spin": {"all_electron_a_in_HSE06_MHz": -209, "VASP's_error_percent": {"HSE06": 1, "r²SCAN": -2, "PBEsol": 1}}, "with pure p spin": {"all_electron_a_in_HSE06_MHz": -60.2, "VASP's_error_percent": {"HSE06": -3, "r²SCAN": -14, "PBEsol": 0}}, "VASP's_error_in_b_in_HSE06_percent": 1}}, "²⁹Si": {"I": "1/2", "γ/2π_MHz/T": -8.465, "natural_abundance_percent": 4.6832, "tests_on_radicals": {"with s-like spin": {"all_electron_a_in_HSE06_MHz": -416, "VASP's_error_percent": {"HSE06": 1, "r²SCAN": -5, "PBEsol": 2}}, "with pure p spin": {"all_electron_a_in_HSE06_MHz": -145, "VASP's_error_percent": {"HSE06": 3, "r²SCAN": -15, "PBEsol": 8}}, "VASP's_error_in_b_in_HSE06_percent": -1}}}, "about_the_shells": "No symmetry was imposed on the runs. The approximate point group has those of the crystal's operations that keep the nearby atoms within 0.07 Å (0.2 Å in a flexible network, if its bonds match), and the main spins and their couplings within 15%, in HSE06 or on a mesh if one was run. Spins and tensors are averaged over it, since the supercell and its k-point often have less symmetry than the defect. Where they split like nuclei by more than that, the group found is too low. A shell is the nuclei of one element that lie about as far from the defect's middle and whose principal values match within about 5% of the largest, by symmetry or by chance. Its values are their mean, and its place, neighbours and axis are those of one of them. Only the defect's own atoms, those with the most spin and the most strongly coupled are given, and none that lies nearly as close to the defect's image in the next cell. The values are for one frozen structure, whose spin can be gathered on fewer atoms than ESR finds. A real centre that hops or tunnels between like distortions shows their average, and one on another of the host's sites may differ.", "approximate_point_group": "D2d", "shells": [{"nucleus": "¹⁰⁷Ag", "count": 1, "role": "the defect's own and the one with the most spin in HSE06", "place_Å": "0.00 0.00 0.00", "neighbours": "4 Ge at 2.45 to 2.46 Å", "spin_on_each_atom": {"HSE06": 0.159, "DD-PBE0": 0.149, "r²SCAN": 0.151, "PBEsol": 0.108, "PBEsol on the mesh": 0.139}, "spin_in_its_sphere_in_HSE06": {"s": -0.001, "p": 0.021, "d": 0.054}, "isotropic_a_MHz": {"HSE06": 16.9, "DD-PBE0": 10.4, "r²SCAN": 16.9, "PBEsol": 3.38, "PBEsol on the mesh": 3.95}, "core's_part_of_a_in_HSE06_MHz": 2.81, "axial_b_MHz": {"HSE06": -8.37, "DD-PBE0": -7.24, "r²SCAN": -7.62, "PBEsol": -5.05, "PBEsol on the mesh": -5.57}, "principal_values_in_HSE06_MHz": [25.3, 25.3, 0.2], "axis_of_b_in_HSE06": "0.00 1.00 0.00"}, {"nucleus": "⁷³Ge", "count": 4, "place_Å": "1.44 1.36 -1.45", "from_the_nearest_atom_with_the_most_spin_Å": 2.46, "neighbours": "3 Si at 2.35 to 2.38 Å and 1 Ag at 2.46 Å", "spin_on_each_atom": {"HSE06": 0.098, "DD-PBE0": 0.088, "r²SCAN": 0.091, "PBEsol": 0.063, "PBEsol on the mesh": 0.079}, "spin_in_its_sphere_in_HSE06": {"s": 0.011, "p": 0.048, "d": 0.001}, "isotropic_a_MHz": {"HSE06": -35.6, "DD-PBE0": -29.7, "r²SCAN": -31.8, "PBEsol": -19.9, "PBEsol on the mesh": -24.3}, "axial_b_MHz": {"HSE06": -5.0, "DD-PBE0": -4.41, "r²SCAN": -4.69, "PBEsol": -3.18, "PBEsol on the mesh": -3.86}, "principal_values_in_HSE06_MHz": [-45.6, -31.0, -30.1], "axis_of_b_in_HSE06": "0.52 0.68 -0.52"}, {"nucleus": "²⁹Si", "count": 8, "caution": "Some of these results are doubtful; see the notes after them.", "place_Å": "0.04 -2.74 2.78", "from_the_nearest_atom_with_the_most_spin_Å": 3.9, "neighbours": "4 Ge at 2.38 to 2.41 Å", "spin_on_each_atom": {"HSE06": 0.022, "DD-PBE0": 0.022, "r²SCAN": 0.021, "PBEsol": 0.018, "PBEsol on the mesh": 0.021}, "spin_in_its_sphere_in_HSE06": {"s": 0.001, "p": 0.005, "d": 0.002}, "isotropic_a_MHz": {"HSE06": -9.68, "DD-PBE0": -8.85, "r²SCAN": -11.1, "PBEsol": -5.08, "PBEsol on the mesh": -11.3}, "axial_b_MHz": {"HSE06": -2.13, "DD-PBE0": -2.12, "r²SCAN": -2.09, "PBEsol": -1.62, "PBEsol on the mesh": -1.8}, "principal_values_in_HSE06_MHz": [-13.9, -7.93, -7.16], "axis_of_b_in_HSE06": "0.57 0.65 -0.51", "notes_on_the_results": {"caution": ["Between the one k-point and the mesh, PBEsol differs by over a third in this shell's largest hyperfine coupling, so every method is rough there."]}}, {"nucleus": "²⁹Si", "count": 8, "place_Å": "5.55 -5.55 0.01", "from_the_nearest_atom_with_the_most_spin_Å": 7.85, "neighbours": "4 Ge at 2.39 to 2.40 Å", "spin_on_each_atom": {"HSE06": 0.008, "DD-PBE0": 0.009, "r²SCAN": 0.009, "PBEsol": 0.01, "PBEsol on the mesh": 0.009}, "spin_in_its_sphere_in_HSE06": {"s": 0.001, "p": 0.003}, "isotropic_a_MHz": {"HSE06": -6.14, "DD-PBE0": -6.85, "r²SCAN": -8.48, "PBEsol": -7.73, "PBEsol on the mesh": -6.65}, "axial_b_MHz": {"HSE06": -1.12, "DD-PBE0": -1.18, "r²SCAN": -1.2, "PBEsol": -1.15, "PBEsol on the mesh": -1.03}, "principal_values_in_HSE06_MHz": [-8.38, -5.09, -4.94], "axis_of_b_in_HSE06": "0.66 -0.65 -0.39"}, {"nucleus": "⁷³Ge", "count": 8, "place_Å": "4.17 4.17 -1.37", "from_the_nearest_atom_with_the_most_spin_Å": 6.05, "neighbours": "4 Si at 2.39 to 2.41 Å", "spin_on_each_atom": {"HSE06": 0.015, "DD-PBE0": 0.014, "r²SCAN": 0.015, "PBEsol": 0.011, "PBEsol on the mesh": 0.015}, "spin_in_its_sphere_in_HSE06": {"s": 0.002, "p": 0.007, "d": 0.001}, "isotropic_a_MHz": {"HSE06": -6.17, "DD-PBE0": -5.88, "r²SCAN": -6.72, "PBEsol": -5.76, "PBEsol on the mesh": -6.13}, "axial_b_MHz": {"HSE06": -0.87, "DD-PBE0": -0.83, "r²SCAN": -0.87, "PBEsol": -0.61, "PBEsol on the mesh": -0.78}, "principal_values_in_HSE06_MHz": [-7.9, -5.38, -5.23], "axis_of_b_in_HSE06": "0.58 0.62 -0.52"}, {"nucleus": "²⁹Si", "count": 4, "place_Å": "2.82 0.03 -2.82", "from_the_nearest_atom_with_the_most_spin_Å": 3.99, "neighbours": "4 Ge at 2.35 to 2.41 Å", "spin_on_each_atom": {"HSE06": -0.002, "DD-PBE0": 0.0, "r²SCAN": -0.001, "PBEsol": 0.002, "PBEsol on the mesh": 0.004}, "spin_in_its_sphere_in_HSE06": {"s": -0.001, "p": -0.002, "d": 0.001}, "isotropic_a_MHz": {"HSE06": 6.8, "DD-PBE0": 4.79, "r²SCAN": 5.33, "PBEsol": 2.11, "PBEsol on the mesh": 1.48}, "axial_b_MHz": {"HSE06": 0.33, "DD-PBE0": 0.22, "r²SCAN": 0.31, "PBEsol": 0.07, "PBEsol on the mesh": -0.03}, "principal_values_in_HSE06_MHz": [7.46, 6.68, 6.26], "axis_of_b_in_HSE06": "-0.36 0.86 0.36"}, {"nucleus": "²⁹Si", "count": 2, "place_Å": "-0.01 5.53 0.00", "from_the_nearest_atom_with_the_most_spin_Å": 5.53, "neighbours": "4 Ge at 2.40 Å", "spin_on_each_atom": {"HSE06": 0.0, "DD-PBE0": 0.0, "r²SCAN": 0.0, "PBEsol": 0.001, "PBEsol on the mesh": 0.0}, "isotropic_a_MHz": {"HSE06": -1.93, "DD-PBE0": -2.21, "r²SCAN": -1.99, "PBEsol": -0.92, "PBEsol on the mesh": -1.29}, "axial_b_MHz": {"HSE06": -0.1, "DD-PBE0": -0.07, "r²SCAN": -0.07, "PBEsol": -0.06, "PBEsol on the mesh": -0.07}, "principal_values_in_HSE06_MHz": [-2.12, -1.84, -1.83], "axis_of_b_in_HSE06": "0.00 1.00 0.00"}, {"nucleus": "²⁹Si", "count": 4, "place_Å": "2.77 -5.53 2.78", "from_the_nearest_atom_with_the_most_spin_Å": 6.78, "neighbours": "4 Ge at 2.40 to 2.41 Å", "spin_on_each_atom": {"HSE06": 0.0, "DD-PBE0": 0.0, "r²SCAN": 0.0, "PBEsol": 0.002, "PBEsol on the mesh": 0.0}, "isotropic_a_MHz": {"HSE06": 1.11, "DD-PBE0": 0.85, "r²SCAN": 0.97, "PBEsol": 0.09, "PBEsol on the mesh": 0.81}, "axial_b_MHz": {"HSE06": -0.13, "DD-PBE0": -0.15, "r²SCAN": -0.17, "PBEsol": -0.25, "PBEsol on the mesh": -0.13}, "principal_values_in_HSE06_MHz": [1.3, 1.18, 0.86], "axis_of_b_in_HSE06": "-0.48 0.74 -0.48"}], "agreement_between_methods": {"about": "Each is against HSE06. The overlap is 1 − Σ|s − s′|/Σ(|s| + |s′|) over all atoms, and is 1 where their spins are the same. The counts and the mean are over the shells above that have a principal value of 5 MHz or more in HSE06, and the mean is of the changes' sizes, in the principal value whose axis lies nearest to that of HSE06's largest.", "DD-PBE0": {"overlap_of_the_atoms'_spins": 0.95, "shells_with_the_same_sign_of_a": "6 of 6", "same_strongest_shell": true, "mean_change_in_the_largest_principal_value_percent": 16}, "r²SCAN": {"overlap_of_the_atoms'_spins": 0.96, "shells_with_the_same_sign_of_a": "6 of 6", "same_strongest_shell": true, "mean_change_in_the_largest_principal_value_percent": 13}, "PBEsol": {"overlap_of_the_atoms'_spins": 0.75, "shells_with_the_same_sign_of_a": "6 of 6", "same_strongest_shell": true, "mean_change_in_the_largest_principal_value_percent": 42}}, "host_crystal": {"space_group": "F-43m", "primitive_cell_Å": ["2.7734 -2.7734 0.0000", "-2.7734 0.0000 -2.7734", "2.7734 2.7734 0.0000"], "supercell_matrix": [[3, 6, 3], [3, 0, 3], [3, 0, -3]], "nearest_image_Å": 16.6}, "run_times": ["a rough start in PBEsol or PBEsol+U, an HSE06 relaxation, and the couplings in HSE06 and then in the three other methods, and in PBEsol on a mesh, in VASP (216 atoms): 8,969 s on 32 vCPUs (Intel Xeon)."]}